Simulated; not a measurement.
{"formula": "TeSeO4", "space_group": "Cc", "property": "relaxed structure and formation energy", "method": {"name": "r²SCAN", "program": "our DFT code", "known_error": "On oxides and halides in our tests, it missed measured formation enthalpies by 0.07 eV per atom and volumes by 1% on average. Its competing phases and elements may have used one too. Put on one zero, their energies agreed within 0.13 meV per atom in nine of ten, but about one magnetic run in fifty ended in another state."}, "notes": ["The values with spin–orbit coupling rest on a further run, with no atom moved. All the others leave it out. In our tests on six compounds, our DFT code and VASP differed by 0.01 eV per atom on average in the coupling's effect on the formation energy.", "The hull is built from a list of measured and predicted phases of these elements, in the same method. Most of those were relaxed by a learned potential and then loosely by DFT, which in a few left the potential's cell as it was.", "A label such as O1 counts that element's sites, in the structure's order.", "The gap in r²SCAN is typically 20 to 30% too narrow, by our tests.", "With spin–orbit coupling a gap in r²SCAN is usually too narrow, so it needn't be nearer the real one than the gap without."], "values": {"formation_energy_eV_per_atom": -0.9, "energy_above_hull_meV_per_atom": 0, "cohesive_energy_eV_per_atom": 3.59, "band_gap_eV": 3.41, "gap_is_direct": false, "least_direct_gap_eV": 3.54, "density_g_per_cm3": 4.76, "volume_Å3_per_atom": 15.74, "magnetic_order": "none", "formation_energy_with_spin_orbit_eV_per_atom": -0.888, "band_gap_with_spin_orbit_eV": 3.28, "least_direct_gap_with_spin_orbit_eV": 3.41, "dimensions_of_bonding": 3, "is_polar": true, "nearest_neighbours_Å": {"Se–O": 1.69, "Te–O": 1.9}, "neighbours": {"Te": "5 O at 1.90 to 2.23 Å", "Se": "3 O (1 at 1.69, 1 at 1.72 and 1 at 1.73 Å) [SeO₃ trigonal pyramid]", "O1": "1 Se at 1.73 Å and 1 Te at 2.10 Å (Se–O–Te 136°)", "O2": "1 Se at 1.72 Å and 1 Te at 2.12 Å (Se–O–Te 137°)", "O3": "2 Te at 1.90 and 2.05 Å (129° apart)", "O4": "1 Se at 1.69 Å and 1 Te at 2.23 Å (Se–O–Te 129°)"}, "lowest_mixture_of_other_formulas": [{"formula": "Te3SeO8", "space_group": "P-1", "share_of_atoms": 0.667, "formation_energy_eV_per_atom": -0.981, "structure_is_from": "the Materials Project"}, {"formula": "SeO2", "space_group": "P4_2/mbc", "share_of_atoms": 0.333, "formation_energy_eV_per_atom": -0.705, "structure_is_from": "the Materials Project"}], "energy_above_that_mixture_meV_per_atom": -11}, "measured": ["Measured at an unlisted temperature, in space group P1: a = 4.356 Å, b = 6.701 Å, c = 7.383 Å, α = 116.71°, β = 106.86° and γ = 90.71° (Comptes Rendus Hebdomadaires des Seances de l'Academie des Sciences, Serie C, Sciences Chimiques 295, 981, 1982; COD 1529799). The relaxed volume is 4.0% larger. The relaxed crystal is more symmetric than the measured one: its cell's shape differs by strains of up to 1.2%, and its atoms are displaced by up to 0.07 Å.", "Measured: density 4.927 g/cm³ (X-ray diffraction).", "Measured on TeSeO4 (P1): volume 15.14 Å³/atom (diffraction)."], "structure": {"cell": {"a": 8.078, "b": 12.558, "c": 4.462, "beta": 123.4}, "sites": [["Te", "4a", 0, 0.1107, 0], ["Se", "4a", 0.0014, 0.3777, 0.2583], ["O", "4a", 0.1881, 0.3902, 0.1809], ["O", "4a", 0.3146, 0.1068, 0.3123], ["O", "4a", 0.498, 0.4528, 0.885], ["O", "4a", 0.4988, 0.2544, 0.8238]], "relaxed_in": "r²SCAN", "before_relaxation": {"source": "a measured one from the Crystallography Open Database", "space_group": "P1", "cell": {"a": 4.356, "b": 6.701, "c": 7.383, "alpha": 116.71, "beta": 106.86, "gamma": 90.71}, "sites": [["Te", "1a", 0, 0, 0], ["Te", "1a", 0.277, 0.7769, 0.5541], ["Se", "1a", 0.0077, 0.2725, 0.5325], ["Se", "1a", 0.7517, 0.5163, 0.0207], ["O", "1a", 0.0006, 0.6853, 0.9943], ["O", "1a", 0.2766, 0.0963, 0.5613], ["O", "1a", 0.2766, 0.4613, 0.5433], ["O", "1a", 0.5386, 0.9303, 0.8743], ["O", "1a", 0.7956, 0.1303, 0.2683], ["O", "1a", 0.8016, 0.6373, 0.2823], ["O", "1a", 0.9416, 0.8353, 0.6803], ["O", "1a", 0.9826, 0.3083, 0.9813]]}}, "notes_on_the_results": {"notes": ["DFT reaches this structure both by itself and after a learned potential has taken the relaxation's first steps. No distortion of lower symmetry was looked for, except any that an order of spins or orbitals brings, so the crystal may be unstable against one.", "The crystal's structure is within 0.1 Å of space group Ima2.", "The crystal's relaxation began in space group P1 with 12 atoms in the primitive cell, and ended within 0.03 Å of the higher symmetry of space group Cc.", "Through its 5 O, Te shares corners with 2 Te (Te–O–Te 129°) and 3 Se. Through its 3 O, Se shares corners with 3 Te.", "The formation energy is relative to trigonal Te, trigonal Se and O₂ molecules.", "No moments survive from a start with parallel spins.", "The band gap is indirect, from a point near k = (0.17, 0.5, −0.5) to a point near k = (0.13, 0.51, 0.37). At their nearest, the two edges' k-points lie 0.24 Å⁻¹ apart. The least direct gap lies at a point near k = (0.06, 0.63, 0.39). Here k is in the reciprocal axes of the conventional cell."]}, "run_times": {"relaxation_and_ground_state": ["Our DFT code, r²SCAN single point, 3 runs (12 atoms): from 11 s (45 k-points) to 20 s (54 k-points, spin-polarised) on 4 vCPUs (AMD EPYC), summing to 50 s.", "Our DFT code, r²SCAN relaxation, 3 runs (12 atoms): from 8 s (45 k-points, 6 steps) to 15 s (210 k-points, 2 steps) on 16 vCPUs (AMD EPYC), summing to 38 s.", "Our DFT code, r²SCAN single point with band energies, 2 runs (12 atoms, 45 k-points): 7 s (bands at 76 k-points) and 12 s (bands at 180 k-points) on 16 vCPUs (AMD EPYC).", "Our DFT code, r²SCAN single point with band energies, 2 runs (12 atoms, 45 k-points): 15 s (bands at 30 k-points) and 22 s (bands at 60 k-points) on 4 vCPUs (AMD EPYC).", "Our DFT code, r²SCAN+SOC single point with band energies, 2 runs (12 atoms, 45 k-points): 14 s (bands at 17 k-points) and 18 s (with a search for the band edges over many further k-points) on 16 vCPUs (AMD EPYC).", "Together these used 30 vCPU-minutes."]}}